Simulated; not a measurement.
{"formula": "Cs5IF4", "space_group": "C2/m", "property": "effective masses", "method": {"name": "r²SCAN+rVV10 without spin–orbit coupling or phonons, as the bare bands' conductivity masses, averaged over each edge's carriers at 300 K", "program": "The DFT code and BoltzTraP2 26.3.1", "known_error": "In our tests against HSE06 with spin–orbit coupling, r²SCAN's mean masses were 8% off for the electrons of 12 semiconductors and 13% off for the holes of nine, which were mostly too light."}, "notes": ["A carrier's mass is the harmonic mean over directions.", "The distance to the next band is the least at one k-point, among the states within 0.1 eV of the edge.", "Spin–orbit coupling on its heavy atoms can change the masses markedly.", "Values are capped at 50 mₑ. A heavier mass is only rough, and the interpolation's noise can make it far too light.", "Coordinates of k are in the reciprocal axes of the conventional cell.", "The remaining notes are on the crystal's structure and ground state.", "The gap of a halide in r²SCAN+rVV10 is typically 25 to 35% too narrow, by our tests.", "With spin–orbit coupling a gap in r²SCAN+rVV10 is usually too narrow, so it needn't be nearer the real one than the gap without."], "structure": {"cell": {"a": 13.311, "b": 4.364, "c": 12.476, "beta": 117.7}, "sites": [["Cs", "2a", 0, 0, 0], ["Cs", "4i", 0.2041, 0, 0.8388], ["Cs", "4i", 0.3814, 0, 0.6668], ["I", "2c", 0, 0, 0.5], ["F", "4i", 0.1879, 0, 0.2357], ["F", "4i", 0.4074, 0, 0.0943]], "relaxed_in": "r²SCAN+rVV10", "starting_structure": "a calculated one from the Alexandria database"}, "values": {"electron_mass_mₑ": 0.47, "electron_masses_by_direction_mₑ": {"at 3° from the normal to the bc plane": 0.41, "along b": 0.5, "at 3° from c": 0.52}, "electron_density_of_states_mass_mₑ": 0.46, "effective_density_of_conduction_states_at_300_K_per_cm3": 7.8e+18, "conduction_bottom_at": "Γ", "distance_to_the_next_conduction_band_eV": 1.11, "hole_mass_mₑ": 1.4, "hole_masses_by_direction_mₑ": {"along b": 0.47, "along a": "over 50", "normal to the ab plane": "over 50"}, "hole_density_of_states_mass_mₑ": 5.9, "effective_density_of_valence_states_at_300_K_per_cm3": 3.6e+20, "valence_top_at": "zone-boundary point k = (1, 0, −0.5)", "distance_to_the_next_valence_band_eV": 0.83}, "ground_state": {"method": "r²SCAN+rVV10", "program": "dft", "energy_above_hull_meV_per_atom": 60, "magnetic_order": "none"}, "notes_on_the_results": {"notes": ["The valence band comes within 0.02 eV of its top at Γ too.", "Holes, whose edge lies at the zone-boundary point k = (1, 0, −0.5): 0.47 mₑ along b, 350 along a and 80000 normal to the ab plane, with a harmonic mean of 1.41. Their band comes within 0.02 eV of that edge at Γ, where the gap counts as direct. Their density-of-states mass, with all bands and valleys, is 5.86 mₑ. At the edge's own wavevector, the next band lies 0.97 eV lower. Among the states within 0.1 eV of the edge, that vertical distance falls to about 0.83 eV."]}, "run_times": {"this_property": ["r²SCAN+rVV10 single point with band energies, 5 runs (10 atoms, 36 k-points): from 10 s (bands at 53 k-points) to 23 s (bands at 320 k-points) on 16 vCPUs (Intel Xeon), summing to 84 s.", "r²SCAN+rVV10 single point with band energies, 2 runs (10 atoms, 36 k-points): 12 s (bands at 1 k-point) and 18 s (bands at 33 k-points) on 4 vCPUs (Intel Xeon).", "BoltzTraP2, band interpolation and Boltzmann transport (10 atoms, 2 bands, 475 irreducible k-points): 14 s on 4 vCPUs (AMD EPYC).", "Together these used 25 vCPU-minutes."]}}